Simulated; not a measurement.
{"formula": "AcBeGeH", "space_group": "P3m1", "property": "electric field gradients and quadrupole couplings", "method": {"name": "r²SCAN", "program": "dft", "known_error": "In our tests on 74 crystals, 83 quadrupole couplings of various elements lay typically 10% from the measured ones, and within 25% four times in five, though small ones can be far off."}, "notes": ["The gradients are for atoms at rest. Vzz is the tensor's principal value of largest size. A coupling is the size of eQVzz/h, for the isotope's tabulated quadrupole moment Q (Stone, IAEA, INDC(NDS)-0833, 2021).", "We haven't compared a gradient at Ac with measurement, so the known error doesn't cover it.", "Our tests had no ²H.", "The values leave out spin–orbit coupling.", "The remaining notes are on the crystal's structure and ground state.", "With spin–orbit coupling a gap in r²SCAN is usually too narrow, so it needn't be nearer the real one than the gap without."], "values": {"sites": {"Ac": {"Vzz_1e21_V_per_m2": 5.81, "asymmetry": 0.0}, "Be": {"Vzz_1e21_V_per_m2": 0.025, "asymmetry": 0.0, "Vzz_axis": "along c (towards a neighbouring H)", "isotope": "9Be", "quadrupole_coupling_size_MHz": 0.033, "highest_NQR_line_MHz": 0.016}, "Ge": {"Vzz_1e21_V_per_m2": -3.15, "asymmetry": 0.0, "isotope": "73Ge", "quadrupole_coupling_size_MHz": 14.9, "highest_NQR_line_MHz": 2.48}, "H": {"Vzz_1e21_V_per_m2": 0.46, "asymmetry": 0.0, "isotope": "2H", "quadrupole_coupling_size_MHz": 0.032, "highest_NQR_line_MHz": 0.024}}}, "structure": {"cell": {"a": 4.192, "c": 4.604}, "sites": [["Ac", "1a", 0, 0, 0], ["Be", "1b", "1/3", "2/3", 0.4524], ["Ge", "1c", "2/3", "1/3", 0.524], ["H", "1b", "1/3", "2/3", 0.1268]], "relaxed_in": "r²SCAN", "starting_structure": "a calculated one from the Alexandria database"}, "ground_state": {"method": "r²SCAN", "program": "dft", "energy_above_hull_meV_per_atom": 0, "magnetic_order": "none"}, "notes_on_the_results": {"notes": ["The remaining notes are on the crystal's structure and ground state.", "At its size, the gap in r²SCAN is typically 20 to 40% too narrow, by our tests, and can be under half the real one."]}, "run_times": {"this_property": ["r²SCAN single point with electric field gradients (4 atoms, 600 k-points): 4 s on 4 vCPUs (AMD EPYC)."]}}